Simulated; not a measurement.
{"material": "amorphous Si₀.₇Al₀.₃O₁.₈₅ on GaN", "family": "amorphous insulators on GaN and silicon carbide", "design": {"channel": "GaN", "host": "Si", "guest": "Al", "share": 0.3, "nitrogen": 0}, "what": "one periodic stack of amorphous Si₀.₇Al₀.₃O₁.₈₅ and GaN(0001), with two interfaces", "formula": "Al12Ga120H18N120O83Si28", "method": "Quenched from the melt with the learned potential PET-MAD, and partly relaxed in r²SCAN with the channel's inner planes held. The barriers use this stack's line-up, HSE06 edges for the channel, and dielectric-dependent PBE0 edges for the vibrating glass. The channel is two mirrored halves, whose backs are capped with hydrogen and face each other across a gap.", "check_against_measurements": {"summary": "Barriers for holes were compared with 18 photoemission values from three groups, mostly of simple oxides on GaN. A change of insulator within one group's values was 0.63 eV off, against 1.03 eV for predicting no change, but among the metal oxides alone it was hardly better than predicting no change. Barriers for electrons failed the same check (1.6 eV off, no better than no change), and oxynitrides, the interface's own dipole and the other properties are unchecked.", "properties": {"barrier for holes": {"bar": "missed, with an error in a change of 0.63 eV, where 0.5 was allowed and predicting no change gives 1.03", "least_change_taken_as_resolved": "0.65 eV"}}, "failed": {"barrier for electrons": "an error in a change of 1.63 eV, against a bar of 0.50 and 1.60 for predicting no change"}}, "caveats": ["The hybrid's gaps of these glasses can miss those of real films by about 2 eV either way. Silica's is 9.9 eV against a measured 8.9 (Afanas'ev and Stesmans, 2000), and MgO's barriers on GaN are 2.3 eV for holes and 0.1 for electrons, against a measured 1.2 and 2.8 (Supardan and colleagues, 2019)."], "caution": "Some of these results are doubtful; see the notes after them.", "against_photoemission": "This very pair wasn't compared. In the check's SiO₂ on GaN, the barrier for holes is within 0.1 eV of the median of 2 series of measurements (whose values span 1.2 eV). This design may miss by another amount.", "quench_ps": 13.8, "barriers_ev": {"electrons": 4.079, "holes": 1.703}, "r2scan_gap_at_one_k_point_ev": 1.237, "largest_force_left_ev_angstrom": 0.071, "structure_from_learned_potential": {"lattice_angstrom": [[9.567, 5.524, 0.0], [-9.567, 5.524, 0.0], [0.0, 0.0, 46.045]], "sites_fractional": [["Ga", 0.0039, 0.5019, 0.6101], ["Ga", 0.1689, 0.8331, 0.6056], ["Ga", 0.0061, 0.0054, 0.6066], ["Ga", 0.1701, 0.3356, 0.6086], ["Ga", 0.3389, 0.6679, 0.6032], ["Ga", 0.3337, 0.1633, 0.6079], ["Ga", 0.5038, 0.4953, 0.6104], ["Ga", 0.684, 0.8295, 0.6069], ["Ga", 0.503, 0.0019, 0.6095], ["Ga", 0.6757, 0.3316, 0.6142], ["Ga", 0.8359, 0.6763, 0.6077], ["Ga", 0.8441, 0.1725, 0.6112], ["N", 0.1727, 0.6675, 0.5943], ["N", 0.3365, 0.9976, 0.5936], ["N", 0.1733, 0.1713, 0.5933], ["N", 0.3398, 0.5014, 0.5958], ["N", 0.5114, 0.8344, 0.5978], ["N", 0.5066, 0.3291, 0.5973], ["N", 0.6625, 0.6583, 0.593], ["N", 0.8372, 0.0027, 0.595], ["N", 0.6738, 0.1666, 0.5968], ["N", 0.8355, 0.505, 0.5978], ["N", 0.0043, 0.8376, 0.5933], ["N", 0.0048, 0.3395, 0.5947], ["Ga", 0.1657, 0.666, 0.5517], ["Ga", 0.3339, 0.0002, 0.552], ["Ga", 0.1679, 0.1673, 0.552], ["Ga", 0.3342, 0.4982, 0.5525], ["Ga", 0.5027, 0.8353, 0.5526], ["Ga", 0.5019, 0.3326, 0.554], ["Ga", 0.6656, 0.6649, 0.5517], ["Ga", 0.8342, 0.0016, 0.5525], ["Ga", 0.6685, 0.1678, 0.5541], ["Ga", 0.8326, 0.4998, 0.5541], ["Ga", 1.0, 0.8339, 0.5517], ["Ga", 0.0003, 0.3339, 0.553], ["N", 0.0, 0.5, 0.539], ["N", 0.1667, 0.8333, 0.539], ["N", 0.0, 0.0, 0.539], ["N", 0.1667, 0.3333, 0.539], ["N", 0.3333, 0.6667, 0.539], ["N", 0.3333, 0.1667, 0.539], ["N", 0.5, 0.5, 0.539], ["N", 0.6667, 0.8333, 0.539], ["N", 0.5, 0.0, 0.539], ["N", 0.6667, 0.3333, 0.539], ["N", 0.8333, 0.6667, 0.539], ["N", 0.8333, 0.1667, 0.539], ["Ga", 0.0, 0.5, 0.4965], ["Ga", 0.1667, 0.8333, 0.4965], ["Ga", 0.0, 0.0, 0.4965], ["Ga", 0.1667, 0.3333, 0.4965], ["Ga", 0.3333, 0.6667, 0.4965], ["Ga", 0.3333, 0.1667, 0.4965], ["Ga", 0.5, 0.5, 0.4965], ["Ga", 0.6667, 0.8333, 0.4965], ["Ga", 0.5, 0.0, 0.4965], ["Ga", 0.6667, 0.3333, 0.4965], ["Ga", 0.8333, 0.6667, 0.4965], ["Ga", 0.8333, 0.1667, 0.4965], ["N", 0.1667, 0.6667, 0.4826], ["N", 0.3333, 1.0, 0.4826], ["N", 0.1667, 0.1667, 0.4826], ["N", 0.3333, 0.5, 0.4826], ["N", 0.5, 0.8333, 0.4826], ["N", 0.5, 0.3333, 0.4826], ["N", 0.6667, 0.6667, 0.4826], ["N", 0.8333, 1.0, 0.4826], ["N", 0.6667, 0.1667, 0.4826], ["N", 0.8333, 0.5, 0.4826], ["N", 0.0, 0.8333, 0.4826], ["N", 1.0, 0.3333, 0.4826], ["Ga", 0.1667, 0.6667, 0.4401], ["Ga", 0.3333, 1.0, 0.4401], ["Ga", 0.1667, 0.1667, 0.4401], ["Ga", 0.3333, 0.5, 0.4401], ["Ga", 0.5, 0.8333, 0.4401], ["Ga", 0.5, 0.3333, 0.4401], ["Ga", 0.6667, 0.6667, 0.4401], ["Ga", 0.8333, 1.0, 0.4401], ["Ga", 0.6667, 0.1667, 0.4401], ["Ga", 0.8333, 0.5, 0.4401], ["Ga", 0.0, 0.8333, 0.4401], ["Ga", 1.0, 0.3333, 0.4401], ["N", 0.0, 0.5, 0.4262], ["N", 0.1667, 0.8333, 0.4262], ["N", 0.0, 0.0, 0.4262], ["N", 0.1667, 0.3333, 0.4262], ["N", 0.3333, 0.6667, 0.4262], ["N", 0.3333, 0.1667, 0.4262], ["N", 0.5, 0.5, 0.4262], ["N", 0.6667, 0.8333, 0.4262], ["N", 0.5, 0.0, 0.4262], ["N", 0.6667, 0.3333, 0.4262], ["N", 0.8333, 0.6667, 0.4262], ["N", 0.8333, 0.1667, 0.4262], ["Ga", 0.0, 0.5, 0.3837], ["Ga", 0.1667, 0.8333, 0.3837], ["Ga", 0.0, 0.0, 0.3837], ["Ga", 0.1667, 0.3333, 0.3837], ["Ga", 0.3333, 0.6667, 0.3837], ["Ga", 0.3333, 0.1667, 0.3837], ["Ga", 0.5, 0.5, 0.3837], ["Ga", 0.6667, 0.8333, 0.3837], ["Ga", 0.5, 0.0, 0.3837], ["Ga", 0.6667, 0.3333, 0.3837], ["Ga", 0.8333, 0.6667, 0.3837], ["Ga", 0.8333, 0.1667, 0.3837], ["N", 0.1667, 0.6667, 0.3698], ["N", 0.3333, 1.0, 0.3698], ["N", 0.1667, 0.1667, 0.3698], ["N", 0.3333, 0.5, 0.3698], ["N", 0.5, 0.8333, 0.3698], ["N", 0.5, 0.3333, 0.3698], ["N", 0.6667, 0.6667, 0.3698], ["N", 0.8333, 1.0, 0.3698], ["N", 0.6667, 0.1667, 0.3698], ["N", 0.8333, 0.5, 0.3698], ["N", 0.0, 0.8333, 0.3698], ["N", 1.0, 0.3333, 0.3698], ["H", 0.3333, 1.0, 0.3477], ["H", 0.1667, 0.1667, 0.3477], ["H", 0.3333, 0.5, 0.3477], ["H", 0.5, 0.8333, 0.3477], ["H", 0.6667, 0.6667, 0.3477], ["H", 0.6667, 0.1667, 0.3477], ["H", 0.8333, 0.5, 0.3477], ["H", 0.0, 0.8333, 0.3477], ["H", 1.0, 0.3333, 0.3477], ["Ga", 0.9998, 0.4991, 0.0018], ["Ga", 0.1707, 0.8329, 0.0028], ["Ga", 0.0008, 0.0023, 0.005], ["Ga", 0.1651, 0.3385, 0.9991], ["Ga", 0.3353, 0.6643, 0.996], ["Ga", 0.3245, 0.1673, 0.0018], ["Ga", 0.5077, 0.5081, 0.9967], ["Ga", 0.6753, 0.8346, 0.9994], ["Ga", 0.4959, 0.0074, 0.0008], ["Ga", 0.6667, 0.3332, 0.9999], ["Ga", 0.8306, 0.6688, 0.0001], ["Ga", 0.8366, 0.1702, 0.0005], ["N", 0.1698, 0.6638, 0.0136], ["N", 0.334, 0.0048, 0.0165], ["N", 0.1619, 0.1729, 0.0155], ["N", 0.3375, 0.5005, 0.0125], ["N", 0.5027, 0.8384, 0.0101], ["N", 0.4984, 0.3343, 0.0118], ["N", 0.6669, 0.6671, 0.0157], ["N", 0.8348, 0.004, 0.0147], ["N", 0.6666, 0.1667, 0.0136], ["N", 0.8324, 0.5004, 0.0142], ["N", 0.0015, 0.8343, 0.0136], ["N", 0.0, 0.3356, 0.0157], ["Ga", 0.1678, 0.6653, 0.0562], ["Ga", 0.3341, 0.0011, 0.0577], ["Ga", 0.1667, 0.1688, 0.0574], ["Ga", 0.3346, 0.5001, 0.055], ["Ga", 0.5, 0.8332, 0.055], ["Ga", 0.5003, 0.3349, 0.0554], ["Ga", 0.666, 0.6658, 0.0567], ["Ga", 0.8324, 0.0004, 0.057], ["Ga", 0.6669, 0.1669, 0.0563], ["Ga", 0.8332, 0.4999, 0.0564], ["Ga", 0.9996, 0.8323, 0.0569], ["Ga", 0.0006, 0.3335, 0.057], ["N", 0.0, 0.5, 0.0703], ["N", 0.1667, 0.8333, 0.0703], ["N", 0.0, 0.0, 0.0703], ["N", 0.1667, 0.3333, 0.0703], ["N", 0.3333, 0.6667, 0.0703], ["N", 0.3333, 0.1667, 0.0703], ["N", 0.5, 0.5, 0.0703], ["N", 0.6667, 0.8333, 0.0703], ["N", 0.5, 0.0, 0.0703], ["N", 0.6667, 0.3333, 0.0703], ["N", 0.8333, 0.6667, 0.0703], ["N", 0.8333, 0.1667, 0.0703], ["Ga", 0.0, 0.5, 0.1128], ["Ga", 0.1667, 0.8333, 0.1128], ["Ga", 0.0, 0.0, 0.1128], ["Ga", 0.1667, 0.3333, 0.1128], ["Ga", 0.3333, 0.6667, 0.1128], ["Ga", 0.3333, 0.1667, 0.1128], ["Ga", 0.5, 0.5, 0.1128], ["Ga", 0.6667, 0.8333, 0.1128], ["Ga", 0.5, 0.0, 0.1128], ["Ga", 0.6667, 0.3333, 0.1128], ["Ga", 0.8333, 0.6667, 0.1128], ["Ga", 0.8333, 0.1667, 0.1128], ["N", 0.1667, 0.6667, 0.1267], ["N", 0.3333, 1.0, 0.1267], ["N", 0.1667, 0.1667, 0.1267], ["N", 0.3333, 0.5, 0.1267], ["N", 0.5, 0.8333, 0.1267], ["N", 0.5, 0.3333, 0.1267], ["N", 0.6667, 0.6667, 0.1267], ["N", 0.8333, 1.0, 0.1267], ["N", 0.6667, 0.1667, 0.1267], ["N", 0.8333, 0.5, 0.1267], ["N", 0.0, 0.8333, 0.1267], ["N", 1.0, 0.3333, 0.1267], ["Ga", 0.1667, 0.6667, 0.1692], ["Ga", 0.3333, 1.0, 0.1692], ["Ga", 0.1667, 0.1667, 0.1692], ["Ga", 0.3333, 0.5, 0.1692], ["Ga", 0.5, 0.8333, 0.1692], ["Ga", 0.5, 0.3333, 0.1692], ["Ga", 0.6667, 0.6667, 0.1692], ["Ga", 0.8333, 1.0, 0.1692], ["Ga", 0.6667, 0.1667, 0.1692], ["Ga", 0.8333, 0.5, 0.1692], ["Ga", 0.0, 0.8333, 0.1692], ["Ga", 1.0, 0.3333, 0.1692], ["N", 0.0, 0.5, 0.1831], ["N", 0.1667, 0.8333, 0.1831], ["N", 0.0, 0.0, 0.1831], ["N", 0.1667, 0.3333, 0.1831], ["N", 0.3333, 0.6667, 0.1831], ["N", 0.3333, 0.1667, 0.1831], ["N", 0.5, 0.5, 0.1831], ["N", 0.6667, 0.8333, 0.1831], ["N", 0.5, 0.0, 0.1831], ["N", 0.6667, 0.3333, 0.1831], ["N", 0.8333, 0.6667, 0.1831], ["N", 0.8333, 0.1667, 0.1831], ["Ga", 0.0, 0.5, 0.2256], ["Ga", 0.1667, 0.8333, 0.2256], ["Ga", 0.0, 0.0, 0.2256], ["Ga", 0.1667, 0.3333, 0.2256], ["Ga", 0.3333, 0.6667, 0.2256], ["Ga", 0.3333, 0.1667, 0.2256], ["Ga", 0.5, 0.5, 0.2256], ["Ga", 0.6667, 0.8333, 0.2256], ["Ga", 0.5, 0.0, 0.2256], ["Ga", 0.6667, 0.3333, 0.2256], ["Ga", 0.8333, 0.6667, 0.2256], ["Ga", 0.8333, 0.1667, 0.2256], ["N", 0.1667, 0.6667, 0.2395], ["N", 0.3333, 1.0, 0.2395], ["N", 0.1667, 0.1667, 0.2395], ["N", 0.3333, 0.5, 0.2395], ["N", 0.5, 0.8333, 0.2395], ["N", 0.5, 0.3333, 0.2395], ["N", 0.6667, 0.6667, 0.2395], ["N", 0.8333, 1.0, 0.2395], ["N", 0.6667, 0.1667, 0.2395], ["N", 0.8333, 0.5, 0.2395], ["N", 0.0, 0.8333, 0.2395], ["N", 1.0, 0.3333, 0.2395], ["H", 0.3333, 1.0, 0.2617], ["H", 0.1667, 0.1667, 0.2617], ["H", 0.3333, 0.5, 0.2617], ["H", 0.5, 0.8333, 0.2617], ["H", 0.6667, 0.6667, 0.2617], ["H", 0.6667, 0.1667, 0.2617], ["H", 0.8333, 0.5, 0.2617], ["H", 0.0, 0.8333, 0.2617], ["H", 1.0, 0.3333, 0.2617], ["Si", 0.1105, 0.6761, 0.6666], ["O", 0.0292, 0.3227, 0.801], ["O", 0.1146, 0.7087, 0.9142], ["O", 0.5315, 0.2709, 0.7495], ["Si", 0.6945, 0.9773, 0.6987], ["O", 0.998, 0.7656, 0.8666], ["O", 0.359, 0.7031, 0.846], ["O", 0.1319, 0.3426, 0.9604], ["O", 0.8303, 0.5036, 0.9083], ["O", 0.5562, 0.2827, 0.9109], ["O", 0.761, 0.8112, 0.7753], ["Al", 0.2991, 0.8481, 0.7439], ["O", 0.3376, 0.9235, 0.8207], ["O", 0.1051, 0.1778, 0.8312], ["Si", 0.4078, 0.6852, 0.9264], ["O", 0.768, 0.9335, 0.6724], ["Al", 0.5457, 0.2182, 0.7896], ["O", 0.5324, 0.4956, 0.6488], ["Si", 0.5416, 0.5467, 0.6819], ["O", 0.2709, 0.7076, 0.6716], ["O", 0.3137, 0.695, 0.7264], ["O", 0.2645, 0.1624, 0.7295], ["O", 0.2283, 0.5505, 0.7777], ["Al", 0.1141, 0.1781, 0.731], ["O", 0.8249, 0.8279, 0.8436], ["Al", 0.6888, 0.38, 0.8859], ["O", 0.0312, 0.5346, 0.6484], ["O", 0.256, 0.9542, 0.6868], ["O", 0.3297, 0.4372, 0.8501], ["O", 0.2393, 0.1057, 0.9659], ["Si", 0.0105, 0.7819, 0.7164], ["O", 0.7288, 0.3779, 0.7094], ["Al", 0.9836, 0.6358, 0.8883], ["O", 0.3404, 0.5802, 0.898], ["Si", 0.7051, 0.5151, 0.8233], ["Si", 0.949, 0.7918, 0.8359], ["O", 0.9968, 0.2795, 0.8606], ["O", 0.407, 0.0174, 0.734], ["O", 0.7011, 0.676, 0.6873], ["Si", 0.6518, 0.0226, 0.8194], ["O", 0.7712, 0.7167, 0.9126], ["O", 0.0203, 0.6671, 0.6951], ["O", 0.7255, 0.3145, 0.6516], ["Si", 0.3945, 0.0543, 0.6683], ["O", 0.3405, 0.1964, 0.8322], ["O", 0.431, 0.6019, 0.6863], ["Si", 0.2722, 0.2951, 0.829], ["O", 0.8567, 0.1895, 0.9615], ["O", 0.6944, 0.3324, 0.9586], ["O", 0.5666, 0.5473, 0.9589], ["Si", 0.3646, 0.6702, 0.762], ["O", 0.574, 0.7356, 0.9245], ["Al", 0.2565, 0.0235, 0.8161], ["O", 0.4857, 0.635, 0.7578], ["O", 0.6821, 0.5362, 0.7507], ["Si", 0.3841, 0.8632, 0.8467], ["O", 0.6008, 0.8619, 0.813], ["Si", 0.5878, 0.2008, 0.9359], ["Si", 0.0471, 0.1914, 0.6613], ["Al", 0.6949, 0.7934, 0.8915], ["O", 0.7632, 0.2634, 0.877], ["O", 0.4686, 0.0966, 0.9614], ["O", 0.9749, 0.469, 0.9608], ["O", 0.8301, 0.6394, 0.9608], ["Si", 0.3698, 0.13, 0.7459], ["O", 0.6297, 0.0978, 0.9212], ["Si", 0.2943, 0.0092, 0.9521], ["O", 0.5594, 0.9972, 0.8522], ["O", 0.9765, 0.3381, 0.9139], ["O", 0.3055, 0.1068, 0.6465], ["O", 0.1154, 0.8041, 0.6448], ["Si", 0.6941, 0.6911, 0.9441], ["O", 0.1326, 0.8241, 0.7392], ["Si", 0.622, 0.4112, 0.7284], ["O", 0.2865, 0.3583, 0.7961], ["Si", 0.989, 0.3282, 0.9484], ["O", 0.1843, 0.3242, 0.6474], ["O", 0.2303, 0.8555, 0.9658], ["O", 0.65, 0.3803, 0.8033], ["O", 0.5266, 0.8706, 0.6951], ["O", 0.0573, 0.1709, 0.6949], ["Al", 0.1357, 0.9669, 0.6636], ["O", 0.5194, 0.4291, 0.7052], ["Al", 0.633, 0.6356, 0.7714], ["O", 0.8819, 0.7807, 0.7324], ["O", 0.5123, 0.183, 0.6858], ["Al", 0.8409, 0.5007, 0.9458], ["O", 0.3553, 0.1095, 0.7819], ["O", 0.6726, 0.4677, 0.8568], ["O", 0.2856, 0.9906, 0.9179], ["Si", 0.9396, 0.3559, 0.8805], ["O", 0.7231, 0.136, 0.6942], ["Si", 0.2645, 0.8387, 0.9073], ["O", 0.5656, 0.6834, 0.8632], ["O", 0.741, 0.9637, 0.8863], ["Al", 0.6612, 0.7596, 0.8286], ["Si", 0.6818, 0.2551, 0.6846], ["O", 0.0449, 0.0458, 0.6462], ["O", 0.0777, 0.9094, 0.8173], ["Si", 0.8168, 0.8176, 0.6722], ["Si", 0.3891, 0.7175, 0.6946], ["O", 0.3443, 0.6286, 0.958], ["O", 0.9783, 0.8661, 0.6855], ["O", 0.8187, 0.1025, 0.8249], ["O", 0.9952, 0.0383, 0.752], ["O", 0.617, 0.5962, 0.8104], ["Si", 0.1676, 0.3837, 0.7802], ["O", 0.4652, 0.9879, 0.6479], ["O", 0.6122, 0.1116, 0.7983], ["O", 0.9967, 0.5089, 0.8686], ["O", 0.9101, 0.1858, 0.6476], ["O", 0.7592, 0.8288, 0.9658], ["Si", 0.3904, 0.5929, 0.8642], ["Si", 0.9822, 0.2166, 0.8286], ["O", 0.7519, 0.9386, 0.7272], ["O", 0.3816, 0.8151, 0.7722], ["O", 0.299, 0.8708, 0.8737], ["O", 0.8136, 0.7864, 0.6373], ["Si", 0.8511, 0.8988, 0.7481], ["Al", 0.674, 0.0718, 0.8864], ["O", 0.8657, 0.6388, 0.8182], ["O", 0.14, 0.3273, 0.7478], ["O", 0.392, 0.8209, 0.9201]]}, "structure_after_r2scan": {"lattice_angstrom": [[9.567, 5.524, 0.0], [-9.567, 5.524, 0.0], [0.0, 0.0, 46.045]], "sites_fractional": [["Ga", 0.9993, 0.4979, 0.6104], ["Ga", 0.1639, 0.8294, 0.6066], ["Ga", 0.0026, 0.0034, 0.6067], ["Ga", 0.166, 0.3321, 0.6096], ["Ga", 0.3359, 0.6654, 0.6041], ["Ga", 0.3293, 0.1591, 0.6085], ["Ga", 0.4997, 0.4923, 0.6101], ["Ga", 0.6812, 0.8263, 0.6079], ["Ga", 0.4982, 0.9981, 0.6101], ["Ga", 0.6709, 0.3277, 0.6143], ["Ga", 0.8314, 0.6738, 0.6082], ["Ga", 0.8387, 0.1679, 0.6112], ["N", 0.1691, 0.6647, 0.5948], ["N", 0.3319, 0.9936, 0.5938], ["N", 0.1704, 0.1691, 0.5938], ["N", 0.3348, 0.4979, 0.596], ["N", 0.5087, 0.8318, 0.5979], ["N", 0.5022, 0.3252, 0.5974], ["N", 0.659, 0.6553, 0.5929], ["N", 0.8338, 0.9993, 0.5949], ["N", 0.6691, 0.1629, 0.5969], ["N", 0.8314, 0.502, 0.5979], ["N", 0.0001, 0.835, 0.5936], ["N", 0.001, 0.3358, 0.5951], ["Ga", 0.1655, 0.6659, 0.5522], ["Ga", 0.3333, 0.9998, 0.5524], ["Ga", 0.1678, 0.1674, 0.5524], ["Ga", 0.3335, 0.4979, 0.5528], ["Ga", 0.5026, 0.835, 0.5531], ["Ga", 0.5013, 0.3318, 0.5542], ["Ga", 0.6654, 0.6648, 0.5518], ["Ga", 0.8336, 0.0011, 0.5527], ["Ga", 0.6678, 0.1671, 0.5542], ["Ga", 0.832, 0.4996, 0.5543], ["Ga", 0.9996, 0.8337, 0.552], ["Ga", 1.0, 0.3335, 0.5533], ["N", 0.0, 0.5, 0.539], ["N", 0.1667, 0.8333, 0.539], ["N", 0.0, 0.0, 0.539], ["N", 0.1667, 0.3333, 0.539], ["N", 0.3333, 0.6667, 0.539], ["N", 0.3333, 0.1667, 0.539], ["N", 0.5, 0.5, 0.539], ["N", 0.6667, 0.8333, 0.539], ["N", 0.5, 0.0, 0.539], ["N", 0.6667, 0.3333, 0.539], ["N", 0.8333, 0.6667, 0.539], ["N", 0.8333, 0.1667, 0.539], ["Ga", 0.0, 0.5, 0.4965], ["Ga", 0.1667, 0.8333, 0.4965], ["Ga", 0.0, 0.0, 0.4965], ["Ga", 0.1667, 0.3333, 0.4965], ["Ga", 0.3333, 0.6667, 0.4965], ["Ga", 0.3333, 0.1667, 0.4965], ["Ga", 0.5, 0.5, 0.4965], ["Ga", 0.6667, 0.8333, 0.4965], ["Ga", 0.5, 0.0, 0.4965], ["Ga", 0.6667, 0.3333, 0.4965], ["Ga", 0.8333, 0.6667, 0.4965], ["Ga", 0.8333, 0.1667, 0.4965], ["N", 0.1667, 0.6667, 0.4826], ["N", 0.3333, 1.0, 0.4826], ["N", 0.1667, 0.1667, 0.4826], ["N", 0.3333, 0.5, 0.4826], ["N", 0.5, 0.8333, 0.4826], ["N", 0.5, 0.3333, 0.4826], ["N", 0.6667, 0.6667, 0.4826], ["N", 0.8333, 1.0, 0.4826], ["N", 0.6667, 0.1667, 0.4826], ["N", 0.8333, 0.5, 0.4826], ["N", 0.0, 0.8333, 0.4826], ["N", 1.0, 0.3333, 0.4826], ["Ga", 0.1667, 0.6667, 0.4401], ["Ga", 0.3333, 1.0, 0.4401], ["Ga", 0.1667, 0.1667, 0.4401], ["Ga", 0.3333, 0.5, 0.4401], ["Ga", 0.5, 0.8333, 0.4401], ["Ga", 0.5, 0.3333, 0.4401], ["Ga", 0.6667, 0.6667, 0.4401], ["Ga", 0.8333, 1.0, 0.4401], ["Ga", 0.6667, 0.1667, 0.4401], ["Ga", 0.8333, 0.5, 0.4401], ["Ga", 0.0, 0.8333, 0.4401], ["Ga", 1.0, 0.3333, 0.4401], ["N", 0.0, 0.5, 0.4262], ["N", 0.1667, 0.8333, 0.4262], ["N", 0.0, 0.0, 0.4262], ["N", 0.1667, 0.3333, 0.4262], ["N", 0.3333, 0.6667, 0.4262], ["N", 0.3333, 0.1667, 0.4262], ["N", 0.5, 0.5, 0.4262], ["N", 0.6667, 0.8333, 0.4262], ["N", 0.5, 0.0, 0.4262], ["N", 0.6667, 0.3333, 0.4262], ["N", 0.8333, 0.6667, 0.4262], ["N", 0.8333, 0.1667, 0.4262], ["Ga", 0.0, 0.5, 0.3837], ["Ga", 0.1667, 0.8333, 0.3837], ["Ga", 0.0, 0.0, 0.3837], ["Ga", 0.1667, 0.3333, 0.3837], ["Ga", 0.3333, 0.6667, 0.3837], ["Ga", 0.3333, 0.1667, 0.3837], ["Ga", 0.5, 0.5, 0.3837], ["Ga", 0.6667, 0.8333, 0.3837], ["Ga", 0.5, 0.0, 0.3837], ["Ga", 0.6667, 0.3333, 0.3837], ["Ga", 0.8333, 0.6667, 0.3837], ["Ga", 0.8333, 0.1667, 0.3837], ["N", 0.1667, 0.6667, 0.3698], ["N", 0.3333, 1.0, 0.3698], ["N", 0.1667, 0.1667, 0.3698], ["N", 0.3333, 0.5, 0.3698], ["N", 0.5, 0.8333, 0.3698], ["N", 0.5, 0.3333, 0.3698], ["N", 0.6667, 0.6667, 0.3698], ["N", 0.8333, 1.0, 0.3698], ["N", 0.6667, 0.1667, 0.3698], ["N", 0.8333, 0.5, 0.3698], ["N", 0.0, 0.8333, 0.3698], ["N", 1.0, 0.3333, 0.3698], ["H", 0.3333, 1.0, 0.3477], ["H", 0.1667, 0.1667, 0.3477], ["H", 0.3333, 0.5, 0.3477], ["H", 0.5, 0.8333, 0.3477], ["H", 0.6667, 0.6667, 0.3477], ["H", 0.6667, 0.1667, 0.3477], ["H", 0.8333, 0.5, 0.3477], ["H", 0.0, 0.8333, 0.3477], ["H", 1.0, 0.3333, 0.3477], ["Ga", 0.9969, 0.5002, 0.001], ["Ga", 0.1664, 0.8332, 0.0024], ["Ga", 0.0008, 0.0042, 0.0043], ["Ga", 0.1633, 0.3388, 0.9983], ["Ga", 0.3297, 0.6647, 0.996], ["Ga", 0.3238, 0.1693, 0.0021], ["Ga", 0.5086, 0.5117, 0.9966], ["Ga", 0.6756, 0.8368, 0.9995], ["Ga", 0.4936, 0.007, 0.0008], ["Ga", 0.6658, 0.3338, 0.0001], ["Ga", 0.831, 0.6702, 0.9993], ["Ga", 0.8353, 0.1707, 0.0003], ["N", 0.1662, 0.6651, 0.0137], ["N", 0.3322, 0.0054, 0.0164], ["N", 0.1611, 0.1747, 0.0156], ["N", 0.3362, 0.5021, 0.0119], ["N", 0.5004, 0.8374, 0.01], ["N", 0.4982, 0.3368, 0.0117], ["N", 0.6678, 0.669, 0.0156], ["N", 0.8348, 0.0055, 0.0147], ["N", 0.6647, 0.1667, 0.0135], ["N", 0.83, 0.4988, 0.0147], ["N", 0.0002, 0.8371, 0.0141], ["N", 0.9993, 0.3371, 0.0153], ["Ga", 0.1669, 0.6653, 0.056], ["Ga", 0.3336, 0.0008, 0.0575], ["Ga", 0.1661, 0.1688, 0.0573], ["Ga", 0.3342, 0.5001, 0.0547], ["Ga", 0.4995, 0.833, 0.0548], ["Ga", 0.5004, 0.3353, 0.0553], ["Ga", 0.6666, 0.666, 0.0565], ["Ga", 0.8327, 0.0007, 0.0568], ["Ga", 0.6667, 0.167, 0.0562], ["Ga", 0.8332, 0.4998, 0.0563], ["Ga", 0.9993, 0.8327, 0.0567], ["Ga", 0.0006, 0.334, 0.0565], ["N", 0.0, 0.5, 0.0703], ["N", 0.1667, 0.8333, 0.0703], ["N", 0.0, 0.0, 0.0703], ["N", 0.1667, 0.3333, 0.0703], ["N", 0.3333, 0.6667, 0.0703], ["N", 0.3333, 0.1667, 0.0703], ["N", 0.5, 0.5, 0.0703], ["N", 0.6667, 0.8333, 0.0703], ["N", 0.5, 0.0, 0.0703], ["N", 0.6667, 0.3333, 0.0703], ["N", 0.8333, 0.6667, 0.0703], ["N", 0.8333, 0.1667, 0.0703], ["Ga", 0.0, 0.5, 0.1128], ["Ga", 0.1667, 0.8333, 0.1128], ["Ga", 0.0, 0.0, 0.1128], ["Ga", 0.1667, 0.3333, 0.1128], ["Ga", 0.3333, 0.6667, 0.1128], ["Ga", 0.3333, 0.1667, 0.1128], ["Ga", 0.5, 0.5, 0.1128], ["Ga", 0.6667, 0.8333, 0.1128], ["Ga", 0.5, 0.0, 0.1128], ["Ga", 0.6667, 0.3333, 0.1128], ["Ga", 0.8333, 0.6667, 0.1128], ["Ga", 0.8333, 0.1667, 0.1128], ["N", 0.1667, 0.6667, 0.1267], ["N", 0.3333, 1.0, 0.1267], ["N", 0.1667, 0.1667, 0.1267], ["N", 0.3333, 0.5, 0.1267], ["N", 0.5, 0.8333, 0.1267], ["N", 0.5, 0.3333, 0.1267], ["N", 0.6667, 0.6667, 0.1267], ["N", 0.8333, 1.0, 0.1267], ["N", 0.6667, 0.1667, 0.1267], ["N", 0.8333, 0.5, 0.1267], ["N", 0.0, 0.8333, 0.1267], ["N", 1.0, 0.3333, 0.1267], ["Ga", 0.1667, 0.6667, 0.1692], ["Ga", 0.3333, 1.0, 0.1692], ["Ga", 0.1667, 0.1667, 0.1692], ["Ga", 0.3333, 0.5, 0.1692], ["Ga", 0.5, 0.8333, 0.1692], ["Ga", 0.5, 0.3333, 0.1692], ["Ga", 0.6667, 0.6667, 0.1692], ["Ga", 0.8333, 1.0, 0.1692], ["Ga", 0.6667, 0.1667, 0.1692], ["Ga", 0.8333, 0.5, 0.1692], ["Ga", 0.0, 0.8333, 0.1692], ["Ga", 1.0, 0.3333, 0.1692], ["N", 0.0, 0.5, 0.1831], ["N", 0.1667, 0.8333, 0.1831], ["N", 0.0, 0.0, 0.1831], ["N", 0.1667, 0.3333, 0.1831], ["N", 0.3333, 0.6667, 0.1831], ["N", 0.3333, 0.1667, 0.1831], ["N", 0.5, 0.5, 0.1831], ["N", 0.6667, 0.8333, 0.1831], ["N", 0.5, 0.0, 0.1831], ["N", 0.6667, 0.3333, 0.1831], ["N", 0.8333, 0.6667, 0.1831], ["N", 0.8333, 0.1667, 0.1831], ["Ga", 0.0, 0.5, 0.2256], ["Ga", 0.1667, 0.8333, 0.2256], ["Ga", 0.0, 0.0, 0.2256], ["Ga", 0.1667, 0.3333, 0.2256], ["Ga", 0.3333, 0.6667, 0.2256], ["Ga", 0.3333, 0.1667, 0.2256], ["Ga", 0.5, 0.5, 0.2256], ["Ga", 0.6667, 0.8333, 0.2256], ["Ga", 0.5, 0.0, 0.2256], ["Ga", 0.6667, 0.3333, 0.2256], ["Ga", 0.8333, 0.6667, 0.2256], ["Ga", 0.8333, 0.1667, 0.2256], ["N", 0.1667, 0.6667, 0.2395], ["N", 0.3333, 1.0, 0.2395], ["N", 0.1667, 0.1667, 0.2395], ["N", 0.3333, 0.5, 0.2395], ["N", 0.5, 0.8333, 0.2395], ["N", 0.5, 0.3333, 0.2395], ["N", 0.6667, 0.6667, 0.2395], ["N", 0.8333, 1.0, 0.2395], ["N", 0.6667, 0.1667, 0.2395], ["N", 0.8333, 0.5, 0.2395], ["N", 0.0, 0.8333, 0.2395], ["N", 1.0, 0.3333, 0.2395], ["H", 0.3333, 1.0, 0.2617], ["H", 0.1667, 0.1667, 0.2617], ["H", 0.3333, 0.5, 0.2617], ["H", 0.5, 0.8333, 0.2617], ["H", 0.6667, 0.6667, 0.2617], ["H", 0.6667, 0.1667, 0.2617], ["H", 0.8333, 0.5, 0.2617], ["H", 0.0, 0.8333, 0.2617], ["H", 1.0, 0.3333, 0.2617], ["Si", 0.0917, 0.6647, 0.6674], ["O", 0.005, 0.2989, 0.7992], ["O", 0.0928, 0.7129, 0.9146], ["O", 0.5138, 0.2587, 0.7493], ["Si", 0.6734, 0.9652, 0.7006], ["O", 0.9629, 0.7615, 0.869], ["O", 0.342, 0.7017, 0.8483], ["O", 0.1254, 0.3333, 0.9596], ["O", 0.8114, 0.4997, 0.9089], ["O", 0.5421, 0.2725, 0.9113], ["O", 0.7411, 0.7969, 0.7771], ["Al", 0.2738, 0.8323, 0.7454], ["O", 0.3275, 0.9231, 0.8206], ["O", 0.0876, 0.171, 0.8338], ["Si", 0.3837, 0.6896, 0.9275], ["O", 0.7482, 0.9203, 0.6747], ["Al", 0.533, 0.2127, 0.7896], ["O", 0.5124, 0.4887, 0.6488], ["Si", 0.5226, 0.5355, 0.6821], ["O", 0.2519, 0.6965, 0.6728], ["O", 0.2908, 0.6801, 0.7275], ["O", 0.2428, 0.1442, 0.7304], ["O", 0.2061, 0.5336, 0.7789], ["Al", 0.0951, 0.1631, 0.7317], ["O", 0.8022, 0.8214, 0.8437], ["Al", 0.6723, 0.3741, 0.8864], ["O", 0.0151, 0.5237, 0.649], ["O", 0.2396, 0.9417, 0.6871], ["O", 0.3163, 0.4363, 0.8511], ["O", 0.2398, 0.1143, 0.9661], ["Si", 0.987, 0.7688, 0.717], ["O", 0.7111, 0.3676, 0.7093], ["Al", 0.9621, 0.6333, 0.8894], ["O", 0.3399, 0.5826, 0.8993], ["Si", 0.688, 0.5068, 0.8235], ["Si", 0.9319, 0.7862, 0.8364], ["O", 0.9855, 0.2895, 0.8585], ["O", 0.3834, 0.0013, 0.7358], ["O", 0.6839, 0.662, 0.6875], ["Si", 0.6338, 0.0164, 0.8204], ["O", 0.7347, 0.7159, 0.9114], ["O", 0.9977, 0.655, 0.6954], ["O", 0.7062, 0.302, 0.6521], ["Si", 0.3785, 0.0411, 0.6687], ["O", 0.3235, 0.1909, 0.8346], ["O", 0.4141, 0.5927, 0.6875], ["Si", 0.255, 0.2896, 0.8312], ["O", 0.8516, 0.1843, 0.9612], ["O", 0.6884, 0.3299, 0.9586], ["O", 0.5665, 0.5579, 0.9587], ["Si", 0.3407, 0.655, 0.7631], ["O", 0.5485, 0.7592, 0.9326], ["Al", 0.2436, 0.021, 0.8177], ["O", 0.4654, 0.6247, 0.7588], ["O", 0.6618, 0.5249, 0.7497], ["Si", 0.3656, 0.8607, 0.8477], ["O", 0.5808, 0.8573, 0.8121], ["Si", 0.5822, 0.1972, 0.9362], ["Si", 0.0314, 0.1804, 0.662], ["Al", 0.722, 0.8052, 0.8814], ["O", 0.7502, 0.2607, 0.8774], ["O", 0.4615, 0.0934, 0.9609], ["O", 0.9697, 0.4607, 0.9603], ["O", 0.8605, 0.644, 0.9626], ["Si", 0.3508, 0.1177, 0.7471], ["O", 0.6265, 0.0948, 0.9219], ["Si", 0.2875, 0.0135, 0.9517], ["O", 0.5428, 0.9902, 0.8535], ["O", 0.9674, 0.3343, 0.9131], ["O", 0.2916, 0.0951, 0.6466], ["O", 0.0975, 0.7925, 0.6453], ["Si", 0.66, 0.7095, 0.9421], ["O", 0.1074, 0.8076, 0.74], ["Si", 0.6017, 0.3979, 0.7279], ["O", 0.2663, 0.345, 0.7976], ["Si", 0.9834, 0.3224, 0.9477], ["O", 0.1685, 0.315, 0.6485], ["O", 0.2204, 0.8599, 0.9651], ["O", 0.6383, 0.3753, 0.8029], ["O", 0.5053, 0.8598, 0.6967], ["O", 0.0383, 0.1554, 0.6955], ["Al", 0.1195, 0.9558, 0.6643], ["O", 0.4981, 0.4142, 0.7047], ["Al", 0.6116, 0.6206, 0.771], ["O", 0.8594, 0.772, 0.7327], ["O", 0.4948, 0.1679, 0.6869], ["Al", 0.8377, 0.4981, 0.9461], ["O", 0.3411, 0.1074, 0.7832], ["O", 0.6554, 0.4604, 0.8569], ["O", 0.27, 0.9951, 0.9174], ["Si", 0.9265, 0.3571, 0.8804], ["O", 0.7056, 0.1246, 0.6954], ["Si", 0.2408, 0.8417, 0.9064], ["O", 0.5557, 0.6846, 0.8611], ["O", 0.7395, 0.9661, 0.8854], ["Al", 0.641, 0.7517, 0.825], ["Si", 0.6645, 0.2429, 0.6851], ["O", 0.032, 0.0366, 0.6466], ["O", 0.0633, 0.9043, 0.819], ["Si", 0.7988, 0.8063, 0.6732], ["Si", 0.3687, 0.7055, 0.696], ["O", 0.3022, 0.6268, 0.9575], ["O", 0.9608, 0.8554, 0.6861], ["O", 0.8002, 0.0906, 0.8268], ["O", 0.9732, 0.0277, 0.7534], ["O", 0.5977, 0.5837, 0.8099], ["Si", 0.1491, 0.3674, 0.7803], ["O", 0.4499, 0.9757, 0.6481], ["O", 0.6004, 0.1086, 0.799], ["O", 0.9812, 0.5116, 0.8694], ["O", 0.8934, 0.173, 0.6482], ["O", 0.759, 0.8308, 0.9656], ["Si", 0.3822, 0.5942, 0.8651], ["Si", 0.9639, 0.2075, 0.8288], ["O", 0.727, 0.9276, 0.7298], ["O", 0.3535, 0.7974, 0.7738], ["O", 0.2678, 0.8691, 0.8722], ["O", 0.7987, 0.78, 0.6381], ["Si", 0.8293, 0.8882, 0.7496], ["Al", 0.6657, 0.0677, 0.8869], ["O", 0.8483, 0.6349, 0.819], ["O", 0.1304, 0.3166, 0.7476], ["O", 0.3685, 0.8215, 0.9173]]}, "definitions": "The barrier for holes is the channel's valence edge less the insulator's, and that for electrons is the insulator's conduction edge less the channel's. By our own rule, the glass's valence edge passes over one filled level for every 20 anions, which in oxides usually puts it 0.2 to 0.7 eV under the highest, and with nitrogen can put it further. Its conduction edge passes over up to as many empty levels that are spread over fewer than ten atoms.", "notes_on_the_results": {"known_limit": "Against 12 measured cases on GaN and SiC, ten of this method's conduction edges were within about 0.8 eV, as often high as low. MgO's was about 3 eV too low, and that of an oxide of Al and Ti 1.5 eV too high. So a change in the barrier for electrons between insulators was no better than predicting none. "}, "run_times": ["r²SCAN and HSE06 on the channel's crystal (4 atoms): 11 s on 16 vCPUs (Intel Xeon).", "melt, quench and vibrations of the glass with PET-MAD, 6 runs (114 atoms): 998 to 3,211 s each on 4 vCPUs (AMD EPYC, Intel Xeon).", "r²SCAN relaxation of the glass in the DFT code, 6 runs (114 atoms): 89 to 119 s each on 16 vCPUs (AMD EPYC).", "levels of the glass in the DFT code, once with HSE06 and twice with dielectric-dependent PBE0, 6 runs (114 atoms): 182 to 553 s each on 16 vCPUs (AMD EPYC).", "melt and quench of the insulator on the channel with PET-MAD, 10 runs (291 atoms): 747 to 2,075 s each on 16 vCPUs (AMD EPYC, Intel Xeon).", "r²SCAN relaxation of the stack in the DFT code, 10 runs (381 atoms): 231 to 730 s each on 16 vCPUs (AMD EPYC)."]}